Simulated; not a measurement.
{"formula": "ErIr2Si2", "space_group": "I4/mmm", "property": "Mössbauer parameters", "of": {"nucleus": "193Ir"}, "method": {"name": "r²SCAN", "program": "our DFT code", "known_error": "These runs use's own PAW data, which differ from the ground state's."}, "notes": ["Spin–orbit coupling is left out, which can move the gradients at and beside Ir. In our tests it moved some heavy elements' by next to nothing, and Bi's in Bi₂Se₃ by over half.", "The remaining notes are on the crystal's structure and ground state.", "Er is calculated as trivalent, with its 4f electrons held in the core, so their moment and levels are left out. Its PAW file is pslibrary's, regenerated with an added f projector that was set by agreement with VASP.", "The ground state's values with spin–orbit coupling are our DFT code's without it, plus the changes that VASP finds in r²SCAN, since our DFT code can't add it with our PAW files that hold 4f electrons in the core."], "caution": "The crystal's structure or ground state is in some doubt; see the notes after the results.", "values": {"sites": {"Ir": {"isomer_shift_mm_per_s": -0.07, "quadrupole_splitting_mm_per_s": -0.38, "Vzz_1e21_V_per_m2": -2.49, "asymmetry": 0, "Vzz_axis": "along c"}}}, "structure": {"cell": {"a": 4.048, "c": 9.86}, "sites": [["Er", "2a", 0, 0, 0], ["Ir", "4d", 0, 0.5, 0.25], ["Si", "4e", 0, 0, 0.3788]], "relaxed_in": "r²SCAN", "starting_structure": "a calculated one from the Materials Project"}, "ground_state": {"method": "r²SCAN", "program": "our DFT code", "energy_above_hull_meV_per_atom": 0, "magnetic_order_without_4f_moments": "none"}, "notes_on_the_results": {"notes": ["The parameters are for atoms at rest. Velocities are for the γ ray of 73 keV. The splitting has the sign of eQVzz, for the ground level's tabulated quadrupole moment Q of +751 mb (Stone, IAEA, INDC(NDS)-0833, 2021).", "At Ir, a coarser mesh of k-points changes the quadrupole splitting by 0.03 mm/s.", "By Löwdin's projections in our DFT code, Ir's d orbitals hold 8.09 electrons, and dxy + dx²−y² − (dxz + dyz)/2 − dz² is −0.14, with z along the axis of Vzz. These counts move charge from anions to cations, so they compare only between sites with like neighbours, and to about 0.03 electron. A positive imbalance makes Vzz more positive, but uneven p orbitals, which aren't counted, often outweigh it.", "The isomer shift is against Ir metal, from the density at the nucleus by a straight line that is fitted to the measured shifts of 7 sites. So few sites make the known error itself unsure, and five of them are complex ions, which we calculated in salts of our own choice. Any hyperfine field from the 4f moments of Er is left out.", "The remaining notes are on the crystal's structure and ground state.", "Learned potentials relaxed some other structures of this formula and put them higher, and DFT didn't calculate them, so one may still be lower."]}, "run_times": {"this_property": ["Our DFT code, r²SCAN single point with electric field gradients (5 atoms, 4,800 k-points): 56 s on 4 vCPUs (Intel Xeon).", "Our DFT code, r²SCAN single point with electric field gradients on a coarser k-mesh as a check (5 atoms, 2,304 k-points): 33 s on 4 vCPUs (Intel Xeon).", "Our DFT code, r²SCAN single point (5 atoms, 1,125 k-points): 10 s on 4 vCPUs (AMD EPYC).", "Together these used 6.6 vCPU-minutes."]}}